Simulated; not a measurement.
{"formula": "Tl2PtI5", "space_group": "Fmmm", "property": "electric field gradients and quadrupole couplings", "method": {"name": "r²SCAN+rVV10", "program": "dft", "known_error": "In our tests on 74 crystals, 83 quadrupole couplings of various elements lay typically 10% from the measured ones, and within 25% four times in five, though small ones can be far off."}, "notes": ["The gradients are for atoms at rest. Vzz is the tensor's principal value of largest size. A coupling is the size of eQVzz/h, for the isotope's tabulated quadrupole moment Q (Stone, IAEA, INDC(NDS)-0833, 2021). A site's number counts its element's sites in the structure's order.", "Spin–orbit coupling is left out, which can move the gradients at and beside Tl, Pt and I. In our tests it moved some heavy elements' by next to nothing, and Bi's in Bi₂Se₃ by over half.", "We haven't compared a gradient at Tl with measurement, so the known error doesn't cover it."], "caution": "Some of these results are doubtful; see the notes after them.", "structure": {"cell": {"a": 5.754, "b": 13.123, "c": 16.613}, "sites": [["Tl", "8i", 0, 0, 0.3098], ["Pt", "4a", 0, 0, 0], ["I", "4b", 0, 0, 0.5], ["I", "16m", 0, 0.1417, 0.1157]], "relaxed_in": "r²SCAN+rVV10", "starting_structure": "a calculated one from the Alexandria database"}, "values": {"sites": {"Tl": {"Vzz_1e21_V_per_m2": -14.6, "asymmetry": 0.44}, "Pt": {"Vzz_1e21_V_per_m2": null}, "I1": {"Vzz_1e21_V_per_m2": 74.4, "asymmetry": 0.58, "Vzz_axis": "along a (towards a neighbouring Pt)", "isotope": "127I", "quadrupole_coupling_size_MHz": 1237, "highest_NQR_line_MHz": 351}, "I2": {"Vzz_1e21_V_per_m2": 65.9, "asymmetry": 0.1, "Vzz_axis": "towards a neighbouring Pt", "isotope": "127I", "quadrupole_coupling_size_MHz": 1097, "highest_NQR_line_MHz": 328}}}, "ground_state": {"method": "r²SCAN+rVV10", "program": "dft", "energy_above_hull_meV_per_atom": 111, "magnetic_order": "none"}, "notes_on_the_results": {"notes": ["In 10²¹ V/m², Vzz comes out as −5.04 (asymmetry 0.03) at Pt. That isn't given as a value, since it's what is left of large parts that cancel, on which our codes have disagreed.", "By Löwdin's projections, I1's p orbital along the axis of Vzz holds 1.46 electrons, and the two across it 1.82 each on average; I2's p orbital along the axis of Vzz holds 1.47 electrons, and the two across it 1.85 each on average. These counts move charge from anions to cations, so they compare only between sites with like neighbours, and to about 0.03 electron. In our tests such counts followed large changes of a gradient, but not always those of about 10%.", "At Tl, a coarser mesh of k-points may change the gradient by up to a quarter, or by 0.04 × 10²¹ V/m² where it is small.", "The remaining notes are on the crystal's structure and ground state.", "In our runs, under 1% of the halogen-rich crystals that began from a measured structure were metals without moments. So the real crystal may distort, split its valences or take moments, and have a gap, though HSE06 seldom opened one in such a metal's own structure."]}, "run_times": {"this_property": ["r²SCAN+rVV10 single point with electric field gradients, 2 runs (8 atoms): 16 s (648 k-points) and 37 s (1,372 k-points) on 16 vCPUs (Intel Xeon).", "r²SCAN+rVV10 single point (8 atoms, 324 k-points): 20 s on 16 vCPUs (Intel Xeon).", "Together these used 19 vCPU-minutes."]}}